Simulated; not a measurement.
{"formula": "Mo3Si0.5Ga0.5", "space_group": "Pm-3n", "property": "random alloy", "of": {"alloy": "Mo3Si1-xGax", "x": 0.5}, "method": {"name": "r²SCAN on a special quasirandom cell of 64 atoms, at 0 K and without the entropy of mixing", "program": "The DFT code, and icet 4.0 for the arrangement", "known_error": "We have no test on such alloys, and in our tests on eight alloys of two metals, the mixing energy missed the measured or fitted one by 17 meV per atom on average, and by 48 in Cu–Au."}, "notes": ["Neither end member was found to have moments, and the cell was calculated without spin.", "The distances are means over each shared site's 12 nearest atoms.", "The formation energy is relative to bcc Mo, α-Ga and diamond Si."], "caution": "Some of these results are doubtful; see the notes after them.", "values": {"mixing_energy_meV_per_atom": -2.3, "interaction_parameter_eV_per_shared_site": -0.036, "formation_energy_eV_per_atom": -0.26, "density_g_per_cm3": 9.44, "volume_Å3_per_atom": 14.81, "volume_above_vegards_law_percent": 0.0, "mean_nearest_neighbour_distances_Å": {"Mo–Si": 2.74, "Mo–Ga": 2.76}}, "structure": {"cell": {"a": 4.911}, "sites": [["Mo", "6c", 0.25, 0, 0.5], [{"Si": 0.5, "Ga": 0.5}, "2a", 0, 0, 0]], "relaxed_in": "r²SCAN", "starting_structure": "one between the relaxed Mo3Si and Mo3Ga, both begun in the structure of Mo3Si, which is a measured one from the Crystallography Open Database"}, "ground_state": {"method": "r²SCAN", "program": "dft", "energy_above_hull_meV_per_atom": 0}, "notes_on_the_results": {"notes": ["The mixing energy takes the end members on the cell's own k-points, and would be −3.3 meV per atom with them on their usual meshes. In our tests on small cells of metals, the k-points left errors of up to 4 meV per atom in the mixing energy.", "The structure is the supercell's average, in Mo3Si's symmetry, and the atoms lie up to 0.03 Å from its sites. A learned potential took the relaxation's first steps, and DFT finished it.", "Another structure of this formula, one built by analogy with a form of Mo₆AlSi, in space group Pm-3, lies 2 meV per atom below the crystal, which counts as a tie, and has nearly the same volume."]}, "run_times": {"this_property": ["r²SCAN single point, 12 runs (8 atoms): from 3 s (5×5×5 k-mesh, spin-polarised) to 27 s (800 k-points) on 4 vCPUs, summing to 1.9 min.", "r²SCAN single point (64 atoms, 100 k-points): 4.6 min on 16 vCPUs (AMD EPYC).", "r²SCAN relaxation, 2 runs (8 atoms, 500 k-points): 8 s (4 steps) and 11 s (5 steps) on 4 vCPUs.", "r²SCAN relaxation (64 atoms, 48 k-points, 4 steps): 4.0 min on 16 vCPUs (AMD EPYC).", "r²SCAN single point with band energies, 2 runs (8 atoms, 500 k-points): 8 s (bands at 85 k-points) and 10 s (bands at 100 k-points) on 4 vCPUs.", "The learned potential PET-MAD, first guess at the structure, which DFT may not use (8 atoms): 12 s on 4 vCPUs (Intel Xeon).", "The learned potential PET-MAD, relaxations of the shaken end members, with the choice of their supercell (64 atoms): 22 s on 4 vCPUs (Intel Xeon).", "icet and the learned potential PET-MAD, search for a special quasirandom structure, and its relaxation to start DFT from (64 atoms): 23 s on 4 vCPUs (Intel Xeon).", "Together these used 2.5 vCPU-hours.", "Its runs, timed or not, include those on its pure end members."]}}